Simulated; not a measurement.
{"formula": "YbOs2Al10", "space_group": "Cmcm", "property": "orbital make-up of the electronic states", "method": {"name": "r²SCAN, with Löwdin's projections of the states", "program": "our DFT code", "known_error": "In our tests on 61 crystals, our DFT code and VASP agreed within 0.05 eV on a centre and 1 point on a share nine times in ten, but another choice of orbitals often changes a share by 10 to 60% of itself, and typically moves a centre by 0.1 eV, or by 0.3 for an early metal's d and 0.7 for a metal's p."}, "notes": ["Our DFT code projects the states on free atoms' orbitals, made orthogonal by Löwdin's method, and our own script averages over energy, so counts and shares are approximate.", "A shell's centre is the mean energy of the middle 80% of its filled states, over all its element's atoms, and its marks are the means around their 10% and 90% points. Its count includes its share of the bonds, so a formally empty shell has one too.", "Energies are from the Fermi level, and states are counted down to −12 eV, or −17 for Yb 5d and Al 3p. A shell may have gaps between its marks, so its centre is a mean and needn't be a level. Weight in a distant band can pull a mark far out, and the centre too.", "Densities of states are of both spins, and are converged to about 5%, except beside narrow peaks and in dips. Those at the Fermi level are averaged over about 0.1 eV, so beside a steep edge they take in its tail.", "The rest of the states lies in shells that aren't named, such as most elements' outer s, or in no orbital, as between the atoms. Most metals' empty p shells aren't projected on, so their neighbours' counts and shares take in part of that weight.", "The d shell of Yb is wide enough to take in part of the neighbours' states, so its weight in the filled states and at the Fermi level can be too high.", "These states are calculated without spin–orbit coupling, which would split Os 5d and Yb 4f.", "The remaining notes are on the crystal's structure and ground state.", "r²SCAN binds trivalent Yb too weakly, by about 0.6 eV for each Yb atom beyond its usual error, and divalent YbCl₂ by 0.4, in our tests against measurement. It also puts Yb's filled 4f levels too high, which narrows the gap of a compound of divalent Yb or closes it."], "caution": "The crystal's structure or ground state is in some doubt; see the notes after the results.", "values": {"filled_shells": {"Yb 5d": {"electrons_per_atom": 2.2, "centre_eV": -3.34, "lower_mark_eV": -8.1, "upper_mark_eV": -0.6}, "Yb 4f": {"electrons_per_atom": 13.7, "centre_eV": -0.37, "lower_mark_eV": -0.5, "upper_mark_eV": -0.3}, "Os 5d": {"electrons_per_atom": 7.4, "centre_eV": -2.91, "lower_mark_eV": -5.4, "upper_mark_eV": -1.0}, "Al 3p": {"electrons_per_atom": 2.1, "centre_eV": -4.05, "lower_mark_eV": -8.3, "upper_mark_eV": -0.9}}, "states_at_the_fermi_level_per_eV_per_atom": 0.44, "mean_states_per_eV_per_atom_in_ranges_from_the_fermi_level": {"−1.5 to 0 eV": 1.13, "−0.3 to 0 eV": 1.08, "0 to 0.3 eV": 0.31, "0 to 1.5 eV": 0.26}, "shares_at_the_fermi_level_percent": {"Al 3p": 39, "Yb 4f": 25, "Os 5d": 15, "Yb 5d": 6, "the rest": 15}, "states_at_the_fermi_level_per_eV_per_atom_of_its_element": {"Yb 5d": 0.35, "Yb 4f": 1.4, "Os 5d": 0.44, "Al 3p": 0.22}}, "structure": {"cell": {"a": 9.055, "b": 10.203, "c": 9.074}, "sites": [["Yb", "4c", 0, 0.1247, 0.25], ["Os", "8d", 0.25, 0.25, 0], ["Al", "8e", 0.2236, 0, 0], ["Al", "8f", 0, 0.1565, 0.5999], ["Al", "8f", 0, 0.3763, 0.0473], ["Al", "8g", 0.1518, 0.6303, 0.25], ["Al", "8g", 0.2234, 0.3644, 0.25]], "relaxed_in": "r²SCAN", "starting_structure": "a measured one from the Crystallography Open Database"}, "ground_state": {"method": "r²SCAN", "program": "our DFT code", "energy_above_hull_meV_per_atom": 0, "magnetic_order": "none"}, "notes_on_the_results": {"notes": ["Within 1.5 eV of the Fermi level the density of states, per eV and atom and averaged over about 0.1 eV, is highest (4.09) at −0.35 eV. It stays above half of that from −0.47 to −0.23 eV. Within 1.5 eV of the Fermi level it is lowest (0.16) at +0.50 eV.", "The remaining notes are on the crystal's structure and ground state.", "Spin–orbit coupling takes the ground state's density of states at the Fermi level from 0.44 to 0.63 per eV per atom. So large a change may come from a sharp peak, and is then unreliable."]}, "run_times": {"this_property": ["Our DFT code, r²SCAN single point with density of states (26 atoms, 144 k-points, 800-point k-mesh for the density of states): 64 s on 16 vCPUs (AMD EPYC)."]}}